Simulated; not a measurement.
{"material": "amorphous SiO₂/largely crystalline HfO₂ with an oxide layer of 50% Pm and 50% Sm, at 10.9×10¹⁴ cations/cm²", "family": "thinner and thicker dipole layers between amorphous silica and largely crystalline hafnia", "design": {"dopant": "Pm", "codopant": "Sm", "share": 50, "cations": 12}, "added_cations_1e14_per_cm2": {"Pm": 5.44, "Sm": 5.44}, "method": "Learned potentials made this structure. NEP89 quenched the two films, and PET-MAD relaxed them, and then, with every mass set to 25 u, melted the middle of the stack at 5000 K, held it at 3200 K for 4.5 ps, cooled it to 1400 K in 9 ps and then to 100 K, and relaxed it. r²SCAN in our DFT code at 500 eV (PAW, Γ point, dipole correction) then relaxed it for up to 12 steps, towards 0.12 eV/Å. Atoms tagged 0 stayed where the potentials put them, and those tagged 2 moved as one body. The undoped stacks' and crystalline oxides' values were calculated beforehand in our DFT code, with the same PAW files. A threshold shift is the vacuum step of a blank, which is the same stack with a layer of HfO₂, less this stack's. The learned potential is poor for open 4f shells, so it melted La in place of Pm, and only the DFT relaxation tells the two apart. There Pm is trivalent, with its 4f electrons held in the core, so their levels are left out of the gap. The learned potential is poor for open 4f shells, so it melted Y in place of Sm, and only the DFT relaxation tells the two apart. There Sm is trivalent, with its 4f electrons held in the core, so their levels are left out of the gap. The blank's layer has as many cations as this one. What HSE06 adds to the blank is taken from a blank with eight. No cell was tested for whether bonds still join the silica to the hafnia.", "check_against_measurements": "At this dose the method failed its check. With La, Al and Y, mean shifts from the blank were 0.37 V off, where predicting no shift gives 0.29, though the three came out in the measured order. From the stack with no layer, which wasn't the check's zero, they were 0.20 V off. The measured values were interpolated or scaled from other doses, and the other elements and quantities are unchecked at this one. No measured shift was compared for Pm. No measured shift was compared for Sm.", "limits": "There is no silicon channel, gate metal or fixed charge, and the layer was put at the interface by hand. The potentials have no explicit long-range electrostatics. PET-MAD's energies favour large dipoles more than r²SCAN's do, so it probably exaggerates differences between layers. The slab's free faces can set its gap. The melt's height is fixed by an assumed volume for each oxide, which the added thickness mostly repeats.", "note": "This is one small glass. Its step scatters from glass to glass by 0.6 to 1.2 V, depending on the layer, so only the mean of many is a prediction. A state's shares are as our DFT code divides it among the atoms, and another division would give other shares.", "caution": "Some of these results are doubtful; see the notes after them.", "zero_of_the_shifts": "The blank only adds HfO₂ to HfO₂, which should shift nothing, yet its vacuum step lies 0.41 ± 0.05 V from that of the stack with no layer, for an unknown cause. So the zero of these shifts is unsure by about that much, and those from the blank were mostly more negative than the measured ones.", "threshold_shift_of_all_cells_V": {"mean": -0.766, "standard_error": 0.071, "cells": 128, "mean_from_the_stack_with_no_layer": -0.356}, "r2SCAN": {"vacuum_step_hafnia_less_silica_eV": 0.211, "slab_gap_eV": 3.034, "highest_filled_state_shares": {"O": 0.95, "Si": 0.0, "Hf": 0.0, "Sm": 0.02, "Pm": 0.02}, "lowest_empty_state_shares": {"O": 0.63, "Si": 0.35, "Hf": 0.0, "Sm": 0.02, "Pm": 0.01}, "threshold_shift_V": -1.295, "largest_force_left_eV_per_angstrom": 0.106, "dopants": {"Pm": {"effective_coordination_number": 5.34, "oxygen_bond_angstrom": 2.386, "share_of_its_oxygens_on_Si": 0.56, "share_of_its_oxygens_on_Hf": 0.32}, "Sm": {"effective_coordination_number": 5.12, "oxygen_bond_angstrom": 2.3, "share_of_its_oxygens_on_Si": 0.39, "share_of_its_oxygens_on_Hf": 0.48}}, "Si_O_Si_bridges": 39, "oxygens_on_one_Si": 17, "O_O_bonds": 0}, "structure_from_the_learned_potentials": {"cell_angstrom": [10.5, 10.5, 31.0], "elements": "O O O Si O O Si O O Si Si Si O O Si Si O Si O Si O Si Si Si O O Si O Si O O O Si Si O O Si O O Si O O Si O O O O O O O O O O Si O Si Si O O Si O O O O O O O O Si O O O O O O O Hf Hf Hf Hf Hf Hf O Hf O Hf O O O O Hf O Hf O O O Hf O O Hf O O O O O O Hf Hf O O O O Hf Hf O O O O O O O O O O Hf O O O O O Hf Hf Hf Hf O Hf O Hf O O O O O Hf O Sm O Pm O O O Pm Pm O Sm Sm O O O Pm O O O O Pm O Sm Pm O O O Sm Sm O", "tags": "100100001000001110111101111100100010100001000010111100110001100001110101211222212111111212221122221122111111212121212111212221212211222212121221111111111111111111111111111111", "positions_angstrom": [[1.74, 8.76, 11.975], [1.394, 6.51, 7.509], [8.62, 4.161, 5.252], [8.662, 4.07, 13.566], [8.257, 10.079, 8.791], [5.277, 7.773, 5.723], [3.845, 8.242, 6.291], [9.301, 0.424, 6.69], [5.522, 7.754, 10.395], [4.896, 7.31, 9.002], [1.675, 0.043, 8.877], [8.517, 4.153, 8.38], [9.757, 8.275, 7.423], [2.667, 0.768, 7.84], [7.588, 0.628, 9.968], [4.22, 1.339, 13.754], [3.032, 0.398, 13.006], [6.628, 7.547, 6.577], [3.626, 6.228, 9.467], [2.682, 9.966, 11.682], [4.125, 2.447, 10.069], [6.633, 8.121, 14.21], [4.367, 3.67, 6.294], [5.558, 9.045, 11.385], [6.706, 10.119, 10.958], [10.343, 4.892, 11.427], [8.974, 5.64, 11.118], [9.604, 2.832, 13.168], [2.022, 5.938, 6.126], [6.277, 7.185, 8.144], [9.39, 5.047, 14.6], [3.202, 4.806, 6.16], [3.911, 0.792, 6.829], [8.727, 9.536, 7.341], [6.62, 1.926, 9.5], [3.847, 7.892, 7.895], [10.101, 6.411, 15.218], [3.892, 2.138, 5.871], [4.679, 3.568, 7.884], [0.535, 7.675, 8.229], [0.061, 2.708, 6.42], [5.541, 0.709, 14.38], [7.195, 4.681, 5.922], [7.486, 8.92, 6.509], [1.434, 8.998, 8.473], [0.747, 5.16, 5.41], [6.333, 8.736, 15.667], [3.81, 9.864, 6.049], [0.814, 6.889, 9.673], [8.718, 1.208, 10.931], [5.655, 8.545, 12.903], [2.218, 2.835, 12.004], [7.202, 4.192, 7.46], [10.064, 4.243, 6.071], [8.891, 7.21, 11.174], [2.059, 5.803, 9.429], [5.148, 2.332, 8.812], [7.341, 6.294, 5.861], [0.371, 0.977, 8.676], [3.724, 3.164, 11.504], [1.97, 0.341, 10.434], [2.702, 7.331, 5.537], [9.688, 4.899, 7.522], [8.979, 2.593, 8.496], [5.714, 4.137, 5.444], [4.25, 4.674, 11.646], [8.064, 8.827, 13.78], [8.324, 4.899, 9.76], [9.943, 1.676, 7.544], [6.444, 6.472, 14.312], [5.21, 1.019, 7.825], [1.701, 4.296, 9.412], [9.994, 0.78, 25.748], [1.031, 9.358, 19.857], [3.048, 0.27, 17.953], [1.245, 3.173, 23.733], [2.997, 4.591, 24.214], [1.245, 1.928, 25.32], [8.25, 7.173, 25.324], [10.135, 5.557, 20.428], [6.497, 4.592, 24.213], [8.202, 3.065, 21.603], [4.849, 1.592, 19.889], [8.222, 8.429, 21.678], [6.686, 6.081, 18.334], [1.101, 0.606, 17.647], [6.541, 1.793, 21.773], [8.256, 8.422, 23.741], [8.238, 9.588, 20.084], [1.246, 5.701, 23.933], [9.998, 9.837, 24.226], [1.248, 8.422, 23.74], [1.263, 2.838, 21.595], [9.789, 7.172, 21.545], [10.001, 8.469, 25.703], [2.996, 8.471, 25.696], [8.246, 1.926, 25.318], [2.994, 3.223, 25.689], [0.956, 2.252, 16.585], [6.325, 5.534, 20.124], [9.995, 3.222, 25.694], [4.745, 0.452, 23.93], [10.011, 9.665, 22.074], [4.434, 6.675, 20.519], [6.511, 9.606, 22.118], [10.378, 6.271, 18.634], [4.929, 8.28, 21.589], [3.028, 5.28, 20.107], [4.748, 5.705, 23.925], [10.08, 4.316, 22.126], [6.494, 3.222, 25.684], [2.957, 4.296, 22.009], [2.994, 9.839, 24.223], [6.505, 0.427, 20.115], [3.001, 6.028, 25.742], [6.44, 4.317, 22.059], [8.248, 0.449, 23.934], [4.78, 4.173, 19.987], [9.121, 4.027, 17.305], [2.614, 5.555, 18.211], [2.996, 0.782, 25.745], [6.759, 7.13, 21.341], [1.244, 0.45, 23.935], [4.743, 3.179, 23.73], [6.496, 9.84, 24.222], [4.98, 9.468, 20.05], [6.498, 6.029, 25.741], [1.132, 4.124, 19.974], [8.252, 3.173, 23.732], [8.249, 5.702, 23.93], [9.881, 0.442, 20.289], [4.784, 2.86, 21.573], [4.744, 1.928, 25.314], [4.749, 7.175, 25.32], [9.997, 6.027, 25.746], [9.998, 4.588, 24.218], [2.993, 1.76, 21.779], [1.248, 7.174, 25.325], [6.713, 0.391, 18.091], [6.499, 8.471, 25.694], [3.002, 9.186, 21.954], [4.747, 8.427, 23.738], [6.494, 0.782, 25.743], [1.112, 8.345, 21.589], [9.969, 1.843, 21.784], [3.108, 0.255, 20.148], [8.476, 0.837, 15.702], [1.492, 7.596, 17.767], [4.146, 9.729, 11.036], [8.922, 6.988, 16.183], [0.883, 5.932, 16.101], [7.926, 0.819, 13.515], [4.968, 1.365, 16.829], [1.651, 6.654, 20.75], [5.843, 4.806, 13.067], [0.741, 4.314, 17.529], [6.376, 3.138, 16.978], [7.27, 3.545, 14.224], [8.238, 1.802, 19.928], [0.235, 2.771, 10.844], [3.357, 1.983, 14.957], [7.963, 4.914, 12.278], [0.731, 9.474, 16.636], [0.128, 7.368, 14.096], [8.314, 9.257, 16.712], [8.272, 4.664, 20.26], [8.236, 2.079, 17.535], [1.026, 1.655, 14.217], [10.255, 0.168, 13.237], [4.745, 2.461, 12.65], [1.15, 1.458, 19.802], [7.441, 5.181, 16.547], [10.1, 8.557, 12.522], [9.683, 0.447, 18.271]]}, "structure_after_r2SCAN": {"cell_angstrom": [10.5, 10.5, 31.0], "elements": "O O O Si O O Si O O Si Si Si O O Si Si O Si O Si O Si Si Si O O Si O Si O O O Si Si O O Si O O Si O O Si O O O O O O O O O O Si O Si Si O O Si O O O O O O O O Si O O O O O O O Hf Hf Hf Hf Hf Hf O Hf O Hf O O O O Hf O Hf O O O Hf O O Hf O O O O O O Hf Hf O O O O Hf Hf O O O O O O O O O O Hf O O O O O Hf Hf Hf Hf O Hf O Hf O O O O O Hf O Sm O Pm O O O Pm Pm O Sm Sm O O O Pm O O O O Pm O Sm Pm O O O Sm Sm O", "tags": "100100001000001110111101111100100010100001000010111100110001100001110101211222212111111212221122221122111111212121212111212221212211222212121221111111111111111111111111111111", "positions_angstrom": [[1.964, 8.607, 11.871], [1.394, 6.51, 7.509], [8.62, 4.161, 5.252], [8.776, 3.868, 13.466], [8.257, 10.079, 8.791], [5.277, 7.773, 5.723], [3.845, 8.242, 6.291], [9.301, 0.424, 6.69], [5.548, 7.774, 10.372], [4.896, 7.31, 9.002], [1.675, 0.043, 8.877], [8.517, 4.153, 8.38], [9.757, 8.275, 7.423], [2.667, 0.768, 7.84], [7.629, 0.641, 9.984], [4.348, 1.21, 13.674], [3.093, 0.319, 12.948], [6.628, 7.547, 6.577], [3.64, 6.234, 9.481], [2.795, 9.897, 11.612], [4.102, 2.405, 10.045], [6.668, 8.073, 14.194], [4.367, 3.67, 6.294], [5.647, 9.045, 11.379], [6.836, 10.103, 11.013], [10.373, 4.819, 11.236], [8.989, 5.578, 11.061], [9.831, 2.724, 13.045], [2.022, 5.938, 6.126], [6.277, 7.185, 8.144], [9.387, 4.75, 14.654], [3.202, 4.806, 6.16], [3.911, 0.792, 6.829], [8.727, 9.536, 7.341], [6.618, 1.912, 9.514], [3.847, 7.892, 7.895], [10.204, 6.102, 15.197], [3.892, 2.138, 5.871], [4.679, 3.568, 7.884], [0.535, 7.675, 8.229], [0.061, 2.708, 6.42], [5.73, 0.526, 14.069], [7.195, 4.681, 5.922], [7.486, 8.92, 6.509], [1.434, 8.998, 8.473], [0.747, 5.16, 5.41], [6.314, 8.778, 15.618], [3.81, 9.864, 6.049], [0.837, 6.888, 9.674], [8.794, 1.25, 10.887], [5.719, 8.461, 12.863], [2.199, 2.745, 11.987], [7.202, 4.192, 7.46], [10.064, 4.243, 6.071], [8.889, 7.145, 11.08], [2.078, 5.781, 9.465], [5.148, 2.332, 8.812], [7.341, 6.294, 5.861], [0.371, 0.977, 8.676], [3.701, 3.109, 11.484], [1.993, 0.289, 10.43], [2.702, 7.331, 5.537], [9.688, 4.899, 7.522], [8.979, 2.593, 8.496], [5.714, 4.137, 5.444], [4.208, 4.623, 11.603], [8.143, 8.71, 13.81], [8.229, 4.882, 9.745], [9.943, 1.676, 7.544], [6.492, 6.429, 14.313], [5.21, 1.019, 7.825], [1.749, 4.267, 9.389], [10.288, 0.095, 25.673], [1.314, 8.64, 19.746], [3.365, -0.138, 17.66], [1.539, 2.488, 23.657], [3.292, 3.906, 24.138], [1.539, 1.243, 25.245], [8.545, 6.488, 25.248], [10.403, 4.909, 20.379], [6.791, 3.907, 24.137], [8.506, 2.38, 21.536], [5.186, 0.955, 19.838], [8.516, 7.794, 21.598], [6.86, 5.51, 18.386], [1.375, 0.074, 17.403], [6.846, 1.142, 21.707], [8.55, 7.737, 23.665], [8.544, 8.931, 19.985], [1.541, 5.016, 23.858], [10.292, 9.152, 24.151], [1.543, 7.738, 23.664], [1.554, 2.209, 21.499], [10.056, 6.519, 21.487], [10.295, 7.784, 25.627], [3.29, 7.786, 25.621], [8.54, 1.241, 25.243], [3.289, 2.538, 25.613], [0.994, 1.7, 16.34], [6.583, 4.893, 20.16], [10.29, 2.537, 25.618], [5.04, -0.232, 23.854], [10.312, 9.015, 21.98], [4.701, 6.016, 20.545], [6.813, 8.973, 22.04], [10.588, 5.71, 18.626], [5.224, 7.652, 21.518], [3.298, 4.676, 20.02], [5.042, 5.02, 23.85], [10.381, 3.639, 22.05], [6.788, 2.537, 25.609], [3.232, 3.638, 21.929], [3.289, 9.154, 24.147], [6.81, -0.231, 20.035], [3.295, 5.343, 25.666], [6.723, 3.647, 22.001], [8.543, -0.236, 23.858], [5.036, 3.54, 19.928], [9.339, 3.656, 17.243], [2.879, 5.144, 18.151], [3.29, 0.098, 25.669], [7.043, 6.492, 21.325], [1.538, -0.234, 23.86], [5.038, 2.494, 23.654], [6.79, 9.155, 24.146], [5.325, 8.789, 19.939], [6.792, 5.344, 25.665], [1.42, 3.497, 19.85], [8.546, 2.488, 23.656], [8.543, 5.017, 23.854], [10.192, -0.234, 20.135], [5.062, 2.204, 21.491], [5.039, 1.244, 25.239], [5.044, 6.49, 25.244], [10.291, 5.342, 25.67], [10.292, 3.903, 24.142], [3.249, 1.108, 21.643], [1.542, 6.489, 25.249], [7.011, -0.234, 18.004], [6.793, 7.786, 25.618], [3.291, 8.53, 21.865], [5.042, 7.742, 23.662], [6.788, 0.097, 25.667], [1.402, 7.68, 21.53], [10.305, 1.163, 21.657], [3.405, -0.393, 19.937], [8.585, 0.501, 15.598], [1.595, 7.073, 17.773], [4.283, 9.809, 10.98], [9.094, 6.738, 16.196], [1.019, 5.588, 16.012], [8.141, 0.674, 13.468], [5.401, 0.534, 16.505], [1.906, 5.956, 20.779], [5.875, 4.72, 13.042], [1.034, 3.821, 17.395], [6.584, 2.525, 16.818], [7.388, 3.199, 13.972], [8.551, 1.123, 19.873], [0.28, 2.715, 10.792], [3.553, 1.696, 14.976], [8.091, 4.846, 12.283], [1.04, 8.888, 16.505], [0.16, 6.938, 13.946], [8.522, 8.964, 16.563], [8.544, 3.982, 20.202], [8.499, 1.646, 17.542], [1.235, 1.529, 14.053], [10.407, 0.037, 13.175], [4.724, 2.419, 12.617], [1.398, 0.817, 19.552], [7.556, 4.708, 16.51], [10.263, 8.376, 12.472], [9.954, -0.22, 18.095]]}, "notes_on_the_results": {"known_limit": "Where our DFT code holds a lanthanide's 4f shell in the core, it uses pslibrary's PAW files with an added f projector. That projector was set by agreement with VASP, so a repeat in VASP isn't wholly independent. "}, "run_times": ["melt and quench of 2 cells with the learned potential PET-MAD, 64 runs (174 atoms): 3,325 to 5,804 s each on 4 vCPUs (AMD EPYC, Intel Xeon).", "r²SCAN relaxation in our DFT code, 128 runs (174 atoms): 193 to 1,130 s each on 16 vCPUs (AMD EPYC, Intel Xeon).", "HSE06 single point in our DFT code, 4 runs (174 atoms): 570 to 1,102 s each on 16 vCPUs (AMD EPYC, Intel Xeon)."]}